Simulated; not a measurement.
{"formula": "Co2Ge", "space_group": "Pnma", "property": "surface energy and work function", "of": {"face": "(2 1 0)", "termination": "CoGe, with Co at 0.14 Å beneath it as cut"}, "method": {"name": "r²SCAN on a slab", "program": "dft", "known_error": "In our r²SCAN tests on four faces of Fe and Ni, work functions were 0.25 to 1.0 eV too low, and Fe's mean surface energy matched measurement; other magnets' are untested."}, "notes": ["The slab was started in the crystal's magnetic order, and no other was tried at the face.", "The surface stress is rough: in our test on one face of a metal, it went from 0.8 to 1.9 N/m with the mesh and the thickness.", "The moments are sizes, for each element's outermost atoms, however deep those lie. Each is within a sphere whose radius is about 0.4 of its atom's shortest bond, so a change in that bond at the face changes the value by that alone.", "The cut breaks 30.7 Co–Ge (2.33 to 2.66 Å) and 27.6 Co–Co (2.52 to 2.73 Å) bonds per nm², for the two new faces together.", "The slab is bare and stoichiometric. A learned potential (PET-OMat) chose its cut and starting positions, from which r²SCAN relaxed it. A reconstruction may have been missed, and no other thickness was tried.", "The remaining notes are on the crystal's structure and ground state.", "r²SCAN puts the magnetic metals Cr, Fe and Co too low in energy beside many of their compounds, so one that has been made can seem unstable, most of all where that element is among its competing phases.", "r²SCAN can give a metal moments that are too large, or that the real one lacks, and can choose the wrong order."], "structure": {"cell": {"a": 4.988, "b": 3.819, "c": 7.144}, "sites": [["Co", "4c", 0.0365, 0.25, 0.2236], ["Co", "4c", 0.1743, 0.25, 0.5624], ["Ge", "4c", 0.2033, 0.25, 0.8954]], "relaxed_in": "r²SCAN", "starting_structure": "a calculated one from the Materials Project", "slab": {"atoms": 60, "thickness_A": 10.4, "surface_cell": {"a": 7.14, "b": 9.12, "gamma": 90.0}}}, "values": {"surface_energy_J_per_m2": 1.41, "work_function_eV": 4.72, "tensile_surface_stress_averaged_over_directions_N_per_m": 3.0, "outer_atoms_move_out_from_slab_middle_A": {"Ge": 0.17, "Co": -0.11}, "moment_within_spheres_of_topmost_atoms_μB": {"Co": 1.98}, "their_moment_within_spheres_in_the_crystal_μB": {"Co": 1.2}}, "ground_state": {"method": "r²SCAN", "program": "dft", "energy_above_hull_meV_per_atom": 81, "magnetic_order": "ferromagnetic"}, "run_times": {"this_property": ["The learned potential PET-OMat, first guess at the structure, which DFT may not use (12 atoms): 8 s on 4 vCPUs (AMD EPYC).", "The learned potential PET-OMat, screening and relaxations of candidate slabs, 3 runs (at most 96 atoms): from 37 s (1 face) to 3.0 min (14 faces) on 16 vCPUs, summing to 4.4 min.", "r²SCAN relaxation in a fixed cell, 3 runs (spin-polarised, cell with vacuum): from 1.9 min (24 atoms, 80 k-points, 8 steps) to 6.9 min (60 atoms, 24 k-points, 7 steps) on 16 vCPUs (AMD EPYC), summing to 15 min.", "r²SCAN single point, 6 runs (spin-polarised): from 39 s (12 atoms, 1,650 k-points) to 4.0 min (60 atoms, 48 k-points, cell with vacuum) on 16 vCPUs (AMD EPYC), summing to 11 min.", "Together these used 8.3 vCPU-hours.", "These runs were for 3 cuts of its faces together."]}}